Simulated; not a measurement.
{"formula": "YMg3Au2", "space_group": "Pmc2_1", "property": "optical response and colour of a metal", "method": {"name": "r²SCAN", "program": "dft", "known_error": "In our tests on 21 metals, its reflectance near 633 nm missed the measured one by 4 percentage points in the median, but by 19 to 28 in copper, TiN and AuAl₂, and in an earlier test by 38 in VN."}, "notes": ["The spectrum is that of independent particles, without local fields or spin–orbit coupling. The free electrons' damping isn't calculated, but taken as 0.1 eV. The transitions between bands are smeared by 0.1 eV, and their lifetimes, which would smooth peaks and dips, are left out.", "A reflectance is a flat surface's at normal incidence, and the colour is that of its mirror reflection in daylight. They and ε are means over polarisations. The film is free-standing and has that mean ε, and the sunlight is AM1.5G. The sphere is far smaller than the wavelength, and a value for a range is a mean over photon energy.", "r²SCAN puts the filled d bands of Au too high, so any transitions from them begin too low, in a true metal by some tenths of an eV.", "The lowest plasmon is taken as the first energy at which ε₁ rises through zero with an ε₂ under 2, or under 5 if that zero is sharp. The strongest peak of energy loss can lie far higher. Over 8 eV ε₁ often grazes zero, so the plasmon can be many eV wide, and another zero could have counted. Its energy hasn't been tested against measurement."], "structure": {"cell": {"a": 4.245, "b": 8.43, "c": 7.138}, "sites": [["Y", "2a", 0, 0.0831, 0], ["Mg", "2a", 0, 0.3189, 0.3886], ["Mg", "2b", 0.5, 0.1998, 0.669], ["Mg", "2b", 0.5, 0.4198, 0.0605], ["Au", "2a", 0, 0.3799, 0.7695], ["Au", "2b", 0.5, 0.1217, 0.2884]], "relaxed_in": "r²SCAN", "starting_structure": "a calculated one from the Alexandria database"}, "values": {"unscreened_plasma_energy_of_free_electrons_eV": 4.19, "least_unscreened_plasma_energy_over_polarisations_eV": 3.46, "polarisation_of_plasmon_and_onset": "along a", "lowest_plasmon_eV": 10.72, "interband_onset_eV": null, "reflectance_percent": {"450 nm": 67, "550 nm": 67, "633 nm": 67, "650 nm": 67}, "permittivity_at_633_nm": {"ε1": -12, "ε2": 18}, "interband_ε2": {"0.5 eV": 107, "0.75 eV": 65, "1 eV": 38, "1.25 eV": 31, "1.5 eV": 26, "2 eV": 17, "3 eV": 7.3, "5 eV": 3.8}, "plasmonic_quality_−ε1/ε2_at_633_nm": 0.65, "colour_CIELAB": {"L*": 86, "a*": -1, "b*": 1, "C*": 1}, "sunlight_absorbed_by_an_opaque_piece_percent": 29, "daylight_through_a_10_nm_film_percent": 25, "width_of_hyperbolic_range_eV": 0.0, "absorption_of_a_small_sphere_in_water_um2_per_um3": {"400 to 700 nm": 18, "700 to 1350 nm": 4.1}, "mean_interband_ε2_from_800_to_2500_nm": 49}, "ground_state": {"method": "r²SCAN", "program": "dft", "energy_above_hull_meV_per_atom": 3, "magnetic_order": "none"}, "notes_on_the_results": {"notes": ["The free electrons' plasma energy is 4.19 eV (4.9 along a, 3.5 along b and 4.1 along c). The plasmon is given for light polarised along a, where the crystal conducts best. With the transitions between bands, the lowest plasmon lies at 10.72 eV, where that polarisation's ε₁ rises through zero and ε₂, with the free electrons' part, is 1.1.", "Up to 8 eV, the mean ε₂ of the transitions between bands has a local peak of 4.5 at 5.5 eV. For light polarised along a, the ε₂ of the transitions between bands is already over 1 at 0.3 eV, the lowest energy that is looked at, so no onset is given. A clear window, in which it stays under 1 just above the plasmon, is looked for only where the plasmon lies under 5 eV.", "At 633 nm, depending on the polarisation, it reflects 70% along a, 62% along b and 70% along c, a contrast of 8 points.", "Between 0.5 and 5 eV, a small sphere of it in water absorbs with its most prominent peak at 4.11 eV, where its cross-section for each volume is 127 μm² per μm³ and ε is −3.2 + 2.6i for the polarisation that absorbs most. The sphere's plasmon needs ε₁ near −3.5 and a small ε₂."]}, "run_times": {"this_property": ["r²SCAN single point with independent-particle optics (12 atoms, 240 k-points, 120-point k-mesh for the optics, 164 bands, k·p interpolation between the k-points): 2.5 min on 4 vCPUs (AMD EPYC)."]}}